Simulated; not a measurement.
{"formula": "Cu2AlSeS2", "space_group": "Cc", "property": "relaxed structure and formation energy", "method": {"name": "r²SCAN", "program": "dft", "known_error": "On compounds other than oxides and halides in our tests, it missed measured formation enthalpies by 0.06 eV per atom and volumes by 1.6% on average. Its competing phases and elements may have used any of our builds. Put on one zero, their energies agreed within 0.13 meV per atom in nine of ten, but about one magnetic run in fifty ended in another state."}, "notes": ["A learned potential took the relaxation's first steps, and DFT finished it. No distortion of lower symmetry was looked for, except any that an order of spins or orbitals brings, so the crystal may be unstable against one.", "The hull is built from a list of measured and predicted phases of these elements, in the same method. Most of those were relaxed by a learned potential and then loosely by DFT, which in a few left the potential's cell as it was.", "In our tests the cohesive energies of 22 transition metals missed by 0.4 eV per atom on average, and a compound carries its elements' errors in proportion.", "The states at the Fermi level are averaged over about 0.1 eV.", "A label such as Cu1 counts that element's sites, in the structure's order.", "The formation energy is relative to fcc Cu, fcc Al, trigonal Se and orthorhombic S₈.", "Our list of phases has no other structure of this formula, so none was compared."], "structure": {"cell": {"a": 6.569, "b": 11.38, "c": 6.476, "beta": 109.02}, "sites": [["Cu", "4a", 0, 0.0921, 0], ["Cu", "4a", 0.0065, 0.2576, 0.4827], ["Al", "4a", 0.4948, 0.0843, 0.4942], ["Se", "4a", 0.3783, 0.4149, 0.1141], ["S", "4a", 0.3742, 0.0815, 0.1193], ["S", "4a", 0.3726, 0.2463, 0.6143]], "relaxed_in": "r²SCAN", "before_relaxation": {"source": "a calculated one from the Open Quantum Materials Database", "space_group": "Cc", "cell": {"a": 6.606, "b": 11.407, "c": 6.503, "beta": 109.09}, "sites": [["Cu", "4a", 0, 0.0916, 0], ["Cu", "4a", 0.0067, 0.2583, 0.4839], ["Al", "4a", 0.4928, 0.0844, 0.4946], ["Se", "4a", 0.3761, 0.4145, 0.1133], ["S", "4a", 0.372, 0.0817, 0.1192], ["S", "4a", 0.3716, 0.2468, 0.6153]]}}, "values": {"formation_energy_eV_per_atom": -0.686, "energy_above_hull_meV_per_atom": 29, "cohesive_energy_eV_per_atom": 3.99, "band_gap_eV": 0.0, "states_at_fermi_level_per_eV_per_atom": 0.54, "unenhanced_sommerfeld_coefficient_mJ_per_K2_per_mol_of_atoms": 1.26, "density_g_per_cm3": 4.31, "volume_Å3_per_atom": 19.07, "magnetic_order": "none", "dimensions_of_bonding": 3, "is_polar": true, "nearest_neighbours_Å": {"Cu–S": 2.24, "Al–S": 2.25, "Cu–Se": 2.36}, "neighbours": {"Cu1": "2 S at 2.24 and 2.33 Å and 2 Se at 2.36 and 2.37 Å [CuS₂Se₂ tetrahedron, angles 106 to 114°]", "Cu2": "3 S (1 at 2.26, 1 at 2.28 and 1 at 2.32 Å) and 1 Se at 2.40 Å [CuS₃Se tetrahedron, angles 106 to 113°]", "Al": "3 S (1 at 2.25, 1 at 2.29 and 1 at 2.30 Å) and 1 Se at 2.38 Å [AlS₃Se tetrahedron]", "Se": "3 Cu (1 at 2.36, 1 at 2.37 and 1 at 2.40 Å) and 1 Al at 2.38 Å", "S1": "2 Al at 2.29 and 2.30 Å and 2 Cu at 2.32 and 2.33 Å", "S2": "3 Cu (1 at 2.24, 1 at 2.26 and 1 at 2.28 Å) and 1 Al at 2.25 Å"}, "shortest_distances_of_other_pairs_Å": {"Cu–Al": 3.62, "Cu–Cu": 3.63, "Al–Al": 3.76}, "lowest_mixture_of_other_formulas": [{"formula": "CuAlS2", "space_group": "I-42d", "share_of_atoms": 0.667, "formation_energy_eV_per_atom": -0.971, "structure_is_from": "the Materials Project"}, {"formula": "CuSe", "space_group": "P-3m1", "share_of_atoms": 0.333, "formation_energy_eV_per_atom": -0.203, "structure_is_from": "our own calculations"}], "energy_above_that_mixture_meV_per_atom": 29}, "notes_on_the_results": {"notes": ["Through its 2 Se and 2 S, Cu1 shares corners with 7 Cu (Cu–S/Se–Cu 107 to 113°) and 5 Al. Through its 1 Se and 3 S, Cu2 shares corners with 7 Cu (Cu–S/Se–Cu 107 to 113°) and 5 Al. Through its 1 Se and 3 S, Al shares corners with 10 Cu and 2 Al (Al–S–Al 110°).", "No lower state came from starting with parallel or opposed spins."]}, "run_times": {"relaxation_and_ground_state": ["The learned potential PET-MAD, first guess at the structure, which DFT may not use (12 atoms): 14 s on 4 vCPUs (Intel Xeon).", "r²SCAN single point, 3 runs (12 atoms): from 27 s (135 k-points, light settings) to 66 s (160 k-points, light settings) on 4 vCPUs, summing to 2.5 min.", "r²SCAN single point, 9 runs: from 14 s (12 atoms, 135 k-points, spin-polarised, light settings) to 29 s (24 atoms, 80 k-points, spin-polarised, light settings) on 16 vCPUs (AMD EPYC), summing to 2.9 min.", "r²SCAN relaxation (12 atoms, 192 k-points, 5 steps): 22 s on 16 vCPUs (AMD EPYC).", "r²SCAN single point with band energies (12 atoms, 6×6×6 k-mesh, bands at 282 k-points): 34 s on 16 vCPUs (AMD EPYC).", "Together these used 72 vCPU-minutes."]}}